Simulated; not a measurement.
{"molecule": "Si(allyl)(OMe)3", "what": "The cross section and rate for the ionisation of (allyl)trimethoxysilane by electrons, with its polarisability, in the gas", "formula": "C6H14O3Si", "ligands": {"allyl": "allyl", "OMe": "methoxo"}, "about": "Each species is calculated as one molecule in vacuum, in its lowest form found. Molecules are chosen to fill series, and some have never been made.", "series": ["The ions of Si(OMe)3X, in the gas", "The ions of Si(allyl)X3, in the gas"], "method": {"structure": "The lowest form found of the neutral, a singlet, from starts that the learned potential OrbMol-v2 proposed. It was relaxed in ωB97X-D3(BJ), in PySCF.", "cross_section": "The binary-encounter-Bethe (BEB) model of Kim and Rudd (Phys. Rev. A 50, 3954), a formula with no fitted constant, on the binding and kinetic energies of Hartree–Fock orbitals from PySCF 2.15.1. Those are in def2-TZVP. The level with the largest share (96%) of the orbital that ωB97X-D3(BJ)'s ion lacks is moved to ωB97M-V's vertical ionisation energy, as is any that lies above that, and the others keep Hartree–Fock's energies, which are often too deep. The rates depend strongly on those levels, so they're rougher than the peak. It's the total over all the ions that a collision gives, but leaves out excitation followed by autoionisation. Orbitals of like energies are listed together. Atoms beyond Ne have that basis uncontracted, and SBKJC core potentials, after Huo and Kim (Chem. Phys. Lett. 319, 576). Ionisation from those cores is left out.", "on_G₀W₀'s_levels": "The same sum, on ωB97X-D3(BJ)'s orbitals in that basis, with their binding energies from PySCF's G₀W₀ (density-fitted, by analytic continuation), and with no level moved. Each estimates a band of the photoelectron spectrum, without spin–orbit coupling, though beyond about 20 eV a real band often breaks up into satellites. Levels that DFT puts deeper than 40 eV only keep DFT's energies, and are marked so. A level's make-up is Löwdin's, in the free atoms' orbitals.", "dipole_and_polarisability": "ωB97M-V without its VV10 term, in PySCF, with all electrons in x2c-TZVPPall and diffuse functions. The polarisability is the electronic part alone, from the dipole in small static fields."}, "checks_against_measurements": ["On 13 measured peak cross sections of main-group molecules (etchants, CO2 and halides of Si, Ga, Ge and Sn), BEB on Hartree–Fock's levels is off by a mean of 1.54 Å² (20.6%), and it misses the limits that were set beforehand (20% in values, 50% in their differences, and 85% of those with the right sign). Its mean signed error is -9.8%, and its largest is 3.71 Å². Its differences between related molecules are 38% off, and 10 of the 11 that are clearly not zero have the right sign. On those 13, BEB on G₀W₀'s levels is off by 22.7%, and misses the limits too. On 7 more (alcohols, oxides of nitrogen and C2H2), which are too few to judge, the two are off by 12.5% and 20.6%, or 16.1% and 19.5% with a rough value for SiMe4.", "The rates, and the cross sections away from the peak, aren't checked.", "On 240 measured photoelectron bands up to 20 eV, of 50 small closed-shell molecules with no metal (matched in order), G₀W₀ is off by a mean of 0.24 eV (1.6%) and at most 1.0 eV, which passes the limit of 3% that was set beforehand. On 58 measured first bands of closed shells, many with heavy atoms, G₀W₀ is off by a mean of 0.15 eV (1.3%) and at most 0.5 eV, which passes the limit of 3% that was set beforehand. Radicals' aren't checked.", "On 16 measured polarisabilities (of hydrides, halides, three metallocenes and OsO4), ωB97M-V is off by a mean of 0.31 Å³ (3.6%), which passes the limit of 6% that was set beforehand, as do its trends. It had no case like this one, so this counts as unchecked."], "vertical_ionisation_energy_eV": {"ωB97M-V": 9.09, "PBE0-D3(BJ)": 8.83, "r²SCAN-D4": 8.55, "B2GP-PLYP-D3(BJ)": 9.14}, "Hartree–Fock_orbitals_[binding_eV,kinetic_eV,electrons]": [[9.5, 29.9, 2, "moved to the ionisation energy"], [12.2, 53.5, 2], [12.3, 49.4, 4], [12.8, 49.3, 4], [13.3, 33.0, 2], [13.4, 42.1, 2], [14.0, 34.4, 2], [14.7, 29.5, 2], [15.8, 32.7, 2], [16.2, 40.6, 4], [16.7, 39.9, 4], [17.1, 34.4, 4], [17.6, 33.7, 2], [18.0, 40.8, 4], [19.5, 40.8, 2], [20.6, 32.9, 2], [25.0, 41.1, 6], [25.7, 37.3, 2], [28.9, 38.7, 2], [36.3, 70.7, 4], [37.2, 65.3, 2], [306.1, 436.0, 12], [559.0, 794.3, 6]], "BEB_cross_section_Å²": {"10 eV": 0.158, "12 eV": 0.512, "15 eV": 2.0, "20 eV": 6.11, "30 eV": 13.3, "50 eV": 19.9, "70 eV": 21.8, "100 eV": 21.7, "200 eV": 17.7, "500 eV": 10.6, "1000 eV": 6.5}, "its_peak": {"eV": 82, "Å²": 22.0}, "BEB_rate_coefficient_for_Maxwellian_electrons_m³_per_s": {"kT = 2 eV": {"value": 3.6e-16, "with_the_methods'_highest_and_lowest_ionisation_energies": [3.6e-16, 4.6e-16]}, "kT = 3 eV": {"value": 3.1e-15, "with_the_methods'_highest_and_lowest_ionisation_energies": [3.1e-15, 3.5e-15]}, "kT = 5 eV": {"value": 2.2e-14, "with_the_methods'_highest_and_lowest_ionisation_energies": [2.2e-14, 2.4e-14]}, "kT = 10 eV": {"value": 1.3e-13, "with_the_methods'_highest_and_lowest_ionisation_energies": [1.3e-13, 1.3e-13]}}, "on_G₀W₀'s_levels": {"G₀W₀_levels_[binding_eV,kinetic_eV,electrons,make-up]": [[9.4, 34.3, 2, "82% C 2p"], [10.9, 55.8, 4, "72% O 2p"], [11.1, 51.9, 2, "63% O 2p, 20% C 2p"], [11.6, 52.4, 4, "59% O 2p"], [12.3, 46.9, 2, "47% O 2p, 23% H 1s"], [12.4, 33.0, 2, "59% C 2p, 33% H 1s"], [13.1, 34.3, 2, "56% C 2p, 28% H 1s"], [13.8, 30.5, 2, "62% C 2p, 24% H 1s"], [14.6, 33.1, 2, "68% C 2p, 24% H 1s"], [15.1, 38.0, 4, "46% C 2p, 26% O 2p"], [15.4, 34.7, 2, "50% C 2p, 23% H 1s"], [15.5, 43.5, 2, "41% O 2p, 37% C 2p"], [15.7, 33.3, 4, "48% C 2p, 24% O 2p"], [16.2, 31.7, 2, "52% C 2p, 20% H 1s"], [16.6, 40.6, 4, "42% O 2p, 34% C 2p"], [17.9, 40.5, 2, "38% O 2p, 29% C 2p"], [18.6, 33.7, 2, "37% C 2p, 31% H 1s"], [22.3, 42.8, 6, "40% C 2s, 29% H 1s"], [22.8, 38.4, 2, "40% C 2s, 23% H 1s"], [24.9, 39.2, 2, "67% C 2s"], [30.9, 71.0, 4, "66% O 2s"], [31.7, 64.7, 2, "63% O 2s"], [280.1, 435.5, 12, "99% C 1s", "DFT's"], [522.7, 793.8, 6, "100% O 1s", "DFT's"]], "BEB_cross_section_Å²": {"10 eV": 0.0933, "12 eV": 0.678, "15 eV": 2.8, "20 eV": 8.02, "30 eV": 16.1, "50 eV": 23.2, "70 eV": 24.9, "100 eV": 24.6, "200 eV": 19.9, "500 eV": 11.8, "1000 eV": 7.21}, "its_peak": {"eV": 78, "Å²": 25.1}, "BEB_rate_coefficient_for_Maxwellian_electrons_m³_per_s": {"kT = 2 eV": 4.6e-16, "kT = 3 eV": 4.1e-15, "kT = 5 eV": 2.9e-14, "kT = 10 eV": 1.6e-13}, "agreement": "Its first level, at 9.36 eV, is 3% above ωB97M-V's vertical ionisation energy. Its peak is 14% above that on Hartree–Fock's levels, and its rate at kT = 3 eV is 31% above theirs."}, "in_ωB97M-V": {"dipole_moment_D": 1.25, "mean_polarisability_Å³": 16.3}, "atoms_in_ωB97X-D3(BJ)_Å": "Si 0.000 0.000 0.000; C 1.550 0.781 -0.671; C 2.220 1.635 0.368; C 3.323 1.309 1.046; H 1.283 1.378 -1.560; H 2.218 -0.027 -1.011; H 1.724 2.587 0.601; H 3.852 0.368 0.856; H 3.738 1.971 1.812; C 0.376 -0.690 2.595; O 0.276 -1.041 1.224; H 1.333 -0.183 2.800; H 0.328 -1.614 3.191; H -0.449 -0.025 2.897; C -1.508 2.202 -0.200; O -1.022 1.141 0.601; H -1.984 1.828 -1.124; H -2.258 2.764 0.378; H -0.698 2.897 -0.484; C -1.829 -1.626 -1.073; O -0.674 -0.819 -1.243; H -1.638 -2.446 -0.361; H -2.099 -2.057 -2.049; H -2.682 -1.032 -0.701", "run_times": ["ωB97X-D3(BJ) relaxations of a neutral species, with its vibrations, and its single points in four functionals and with spin–orbit coupling, and its ions at that structure, its Hartree–Fock orbitals and its dipole in small fields, in PySCF (24 atoms): 1,445 s on 8 vCPUs (AMD EPYC).", "ωB97X-D3(BJ) single points of a neutral and its cation, with the neutral's Hartree–Fock orbitals and G0W0 levels, in PySCF (24 atoms): 235 s on 8 vCPUs (Intel Xeon)."]}